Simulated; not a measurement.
{"formula": "Cd2P3Cl", "space_group": "C2/c", "property": "orbital make-up of the electronic states", "method": {"name": "r²SCAN, with Löwdin's projections of the states", "program": "our DFT code", "known_error": "In our tests on 61 crystals, our DFT code and VASP agreed within 0.05 eV on a centre and 1 point on a share nine times in ten, but another choice of orbitals often changes a share by 10 to 60% of itself, and typically moves a centre by 0.1 eV, or by 0.3 for an early metal's d and 0.7 for a metal's p."}, "notes": ["Our DFT code projects the states on free atoms' orbitals, made orthogonal by Löwdin's method, and our own script averages over energy, so counts and shares are approximate.", "A shell's centre is the mean energy of the middle 80% of its filled states, over all its element's atoms, and its marks are the means around their 10% and 90% points. Its count includes its share of the bonds, so a formally empty shell has one too.", "In our tests against measurement (in arXiv:1505.05245 and arXiv:2007.11150), r²SCAN put the d states of Zn and Cd 1.6 to 3.2 eV too high.", "Energies are from the valence-band top, and states are counted down to −17 eV. A shell may have gaps between its marks, so its centre is a mean and needn't be a level. Weight in a distant band can pull a mark far out, and the centre too.", "The shares of the highest filled and the lowest empty state are means over any states that are degenerate with them. Those within 0.3 eV can differ, since a flatter band nearby can outweigh that state.", "The remaining notes are on the crystal's structure and ground state.", "The gap in r²SCAN is typically 20 to 30% too narrow, by our tests."], "caution": "Some of these results are doubtful; see the notes after them.", "values": {"filled_shells": {"Cd 4d": {"electrons_per_atom": 10.0, "centre_eV": -8.47, "lower_mark_eV": -8.9, "upper_mark_eV": -8.0}, "P 3p": {"electrons_per_atom": 3.8, "centre_eV": null, "lower_mark_eV": null, "upper_mark_eV": -0.8}, "Cl 3p": {"electrons_per_atom": 5.7, "centre_eV": -3.11, "lower_mark_eV": -4.7, "upper_mark_eV": -1.9}}, "shares_within_0.3_eV_of_the_valence_band_top_percent": {"P 3p": 84, "Cd 4d": 3, "Cl 3p": 2, "the rest": 11}, "shares_within_0.3_eV_of_the_conduction_band_bottom_percent": {"P 3p": 37, "Cl 3p": 3, "the rest": 60}, "shares_of_the_highest_filled_state_percent": {"P 3p": 88, "Cd 4d": 3, "Cl 3p": 1, "the rest": 8}, "shares_of_the_lowest_empty_state_percent": {"P 3p": 34, "Cl 3p": 2, "the rest": 64}}, "structure": {"cell": {"a": 8.027, "b": 9.055, "c": 7.6, "beta": 100.58}, "sites": [["Cd", "8f", 0.2433, 0.1514, 0.2868], ["P", "4e", 0, 0.8038, 0.25], ["P", "8f", 0.1159, 0.0463, 0.9653], ["Cl", "4e", 0, 0.3636, 0.25]], "relaxed_in": "r²SCAN", "starting_structure": "a calculated one from the Materials Project"}, "ground_state": {"method": "r²SCAN", "program": "our DFT code", "energy_above_hull_meV_per_atom": 2, "magnetic_order": "none"}, "notes_on_the_results": {"notes": ["Part of P 3p lies far down, among the s bands, which pull its lower mark down to −8.8 eV, and can pull its centre too, which comes out at −3.52 eV, so neither is given as a value.", "The rest of the states lies in shells that aren't named, such as most elements' outer s, or in no orbital, as between the atoms. At the conduction-band bottom it is so large that the named shells are a poor description. Most metals' empty p shells aren't projected on, so their neighbours' counts and shares take in part of that weight."]}, "run_times": {"this_property": ["Our DFT code, r²SCAN single point with density of states (12 atoms, 100 k-points, 800-point k-mesh for the density of states): 26 s on 16 vCPUs (AMD EPYC)."]}}